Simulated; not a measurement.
{"formula": "KAgCrCl6", "space_group": "C2", "property": "magnetic ground state among collinear orders", "method": {"name": "r²SCAN+U+rVV10 (U = 1 eV on Cr)", "program": "dft", "known_error": "On oxides and halides with a U in our tests, it told rightly whether a magnet has a net moment or is an antiferromagnet in 158 of 184, missed measured ordered moments by 0.3 μB on average, and gave an order to 10 of 11 that really have none. Its competing phases and elements may have used any of our builds. Put on one zero, their energies agreed within 0.13 meV per atom in nine of ten, but about one magnetic run in fifty ended in another state."}, "notes": ["The moments are spins alone, and a site's is that within a sphere whose radius is about 0.4 of its atom's shortest bond.", "A label such as Cl3 counts that element's sites, in the structure's order."], "caution": "Some of these results are doubtful; see the notes after them.", "values": {"magnetic_order": "antiferromagnetic", "kind_of_order_is_decided_in_this_method": true, "net_moment_μB_per_formula_unit": 0.0, "site_moments_μB": {"Ag": [0.38, -0.38], "Cr": [2.69, -2.69], "Cl3": [0.13, -0.13], "Cl1": [0.1, -0.1]}, "list_of_orders_from_another_structure_or_filling": [{"order": "parallel spins on Cr with Ag opposed", "energy_meV_per_magnetic_atom": 0}, {"order": "spins opposed in none of the Cr–Cr pairs at 6.46 Å and all at 6.59 Å", "energy_meV_per_magnetic_atom": 4.0}, {"order": "spins opposed in 2/3 of the Cr–Cr pairs at 6.46 Å and all at 6.59 Å", "energy_meV_per_magnetic_atom": 27}, {"order": "the ground state's order (spins opposed in 2/3 of the Cr–Cr pairs at 6.46 Å and half at 6.59 Å)", "energy_meV_per_magnetic_atom": 27}]}, "structure": {"cell": {"a": 6.685, "b": 10.792, "c": 6.646, "beta": 92.89}, "sites": [["K", "2a", 0, 0, 0], ["Ag", "2b", 0, 0.6802, 0.5], ["Cr", "2b", 0, 0.3428, 0.5], ["Cl", "4c", 0.1251, 0.506, 0.7143], ["Cl", "4c", 0.1492, 0.203, 0.7238], ["Cl", "4c", 0.205, 0.8403, 0.6847]], "relaxed_in": "r²SCAN+U+rVV10 (U = 1 eV on Cr)", "starting_structure": "a calculated one from the Alexandria database"}, "ground_state": {"method": "r²SCAN+U+rVV10", "program": "dft", "energy_above_hull_meV_per_atom": 59}, "notes_on_the_results": {"notes": ["By their coarse meshes of k-points, the list's energies can be several meV off.", "The runs in the list of orders had another structure, spin state or filling of the orbitals than the ground state, so their energies don't measure the coupling of its spins.", "The crystal's relaxation began in space group P312 with 9 atoms in the primitive cell, and didn't keep that symmetry.", "Spins are opposed in all of the Cr–Cr pairs at 6.35 Å and in half at 6.65 Å.", "This is the lowest state found from 14 collinear starts. The list's distances and energies, per Cr, are from rougher runs with fewer k-points, on the structure to which parallel spins first relaxed. With the two compared states relaxed and with the full k-points, this state lies 4.6 meV per Cr below the state whose large Cr spins are parallel. The list leaves out further states, from +27 up.", "This order ends lower than in the list, after a relaxation that strains the crystal by up to 4.8% and shifts atoms by up to 0.17 Å.", "Parallel spins gain 130 meV per Cr on leaving the crystal's symmetry, under which the electrons share a degenerate level's orbitals equally. That comes from filling some of those orbitals rather than others, together with the distortion, and mostly from the filling if the atoms hardly move. The comparison of the orders allows for it.", "A run that starts from free atoms' orbitals, with high parallel spins, ends instead in a metal. That lies 4 meV per atom above the lowest state that a search of the orbitals finds, with both on a starting guess that a learned potential had relaxed and DFT hadn't.", "The crystal has moments on Ag, which has no U, and in our tests on such compounds the gap in r²SCAN+U+rVV10 was typically a third of HSE06's."]}}